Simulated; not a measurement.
{"formula": "YPd14Sn", "space_group": "P4/mmm", "property": "optical response and colour of a metal", "method": {"name": "r²SCAN", "program": "dft", "known_error": "In our tests on 21 metals, its reflectance near 633 nm missed the measured one by 4 percentage points in the median, but by 19 to 28 in copper, TiN and AuAl₂, and in an earlier test by 38 in VN."}, "notes": ["The spectrum is that of independent particles, without local fields or spin–orbit coupling. The free electrons' damping isn't calculated, but taken as 0.1 eV. The transitions between bands are smeared by 0.1 eV, and their lifetimes, which would smooth peaks and dips, are left out.", "A reflectance is a flat surface's at normal incidence, and the colour is that of its mirror reflection in daylight. They and ε are means over polarisations. The film is free-standing and has that mean ε, and the sunlight is AM1.5G. The sphere is far smaller than the wavelength, and a value for a range is a mean over photon energy.", "The lowest plasmon is taken as the first energy at which ε₁ rises through zero with an ε₂ under 2, or under 5 if that zero is sharp."], "structure": {"cell": {"a": 5.644, "c": 7.904}, "sites": [["Y", "1a", 0, 0, 0], ["Pd", "1b", 0, 0, 0.5], ["Pd", "1d", 0.5, 0.5, 0.5], ["Pd", "2e", 0, 0.5, 0.5], ["Pd", "2f", 0, 0.5, 0], ["Pd", "8r", 0.2523, 0.2523, 0.2548], ["Sn", "1c", 0.5, 0.5, 0]], "relaxed_in": "r²SCAN", "starting_structure": "a calculated one from the Alexandria database"}, "values": {"unscreened_plasma_energy_of_free_electrons_eV": 3.7, "least_unscreened_plasma_energy_over_polarisations_eV": 3.25, "polarisation_of_plasmon_and_onset": "across c", "lowest_plasmon_eV": null, "interband_onset_eV": null, "reflectance_percent": {"450 nm": 56, "550 nm": 58, "633 nm": 63, "650 nm": 64}, "permittivity_at_633_nm": {"ε1": -8.8, "ε2": 18}, "interband_ε2": {"0.5 eV": 97, "0.75 eV": 64, "1 eV": 43, "1.25 eV": 34, "1.5 eV": 25, "2 eV": 17, "3 eV": 10, "5 eV": 6.5}, "plasmonic_quality_−ε1/ε2_at_633_nm": 0.5, "colour_CIELAB": {"L*": 81, "a*": 2, "b*": 3, "C*": 4}, "sunlight_absorbed_by_an_opaque_piece_percent": 34, "daylight_through_a_10_nm_film_percent": 26, "width_of_hyperbolic_range_eV": 0.0, "absorption_of_a_small_sphere_in_water_um2_per_um3": {"400 to 700 nm": 19, "700 to 1350 nm": 4.3}, "mean_interband_ε2_from_800_to_2500_nm": 49}, "ground_state": {"method": "r²SCAN", "program": "dft", "energy_above_hull_meV_per_atom": 25, "magnetic_order": "none"}, "notes_on_the_results": {"notes": ["The free electrons' plasma energy is 3.70 eV (3.9 across c and 3.2 along c). The plasmon is given for light polarised across c, where the crystal conducts best. That polarisation's ε₁ first rises through zero at 8.06 eV, but with an ε₂ of 2.7 that is too damped to count as a plasmon. With such a loss a zero counts only if its width is under a fifth of its energy, and this one's width is 4.11 eV. That polarisation has no plasmon up to 24 eV.", "For light polarised across c, the ε₂ of the transitions between bands is already over 1 at 0.3 eV, the lowest energy that is looked at, so no onset is given.", "The absorption of a small sphere of it in water has no strong, clear peak between 0.5 and 5 eV, but rises to 78 μm² per μm³ by 5 eV. The sphere's plasmon needs ε₁ near −3.5 and a small ε₂."]}, "run_times": {"this_property": ["r²SCAN single point with independent-particle optics (16 atoms, 256 k-points, 292 bands, k·p interpolation between the k-points): 5.5 min on 4 vCPUs (Intel Xeon)."]}}